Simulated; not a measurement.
{"capacitor": "A film of wurtzite AlN (0001), 8 cation planes thick, at the polar bulk's lattice, between Ru(0001) electrodes, with 1 N added for each outermost cation at the top face", "model": "It's a periodic stack at 0 K, which starts as one domain with abrupt, coherent interfaces, though the search may move their outermost anions. One slab of the electrode joins the film's top to the next image's bottom, which shorts the capacitor. The cell's area is 25.0 Å², each plane has 3 of the film's cations, and the electrodes are strained onto it. Unless a change is named, the film starts stoichiometric, in whole bilayers. Polarisation is counted from the flat, layered form's, so it points to the metal-polar face.", "method": "Plane-wave PAW DFT in VASP 6.6.1 at 520 eV, with 6 irreducible k-points, Gaussian smearing of 0.15 eV and no spin. For each face the learned potential PET-MAD proposed structures, from a basin-hopping search of the registry and the outermost atoms' places, at one orientation of the electrode. Where it found several low ones, they were ranked by three DFT steps each, in a film of 6 cation planes whose middle was held as in the bulk. The whole stack's atoms and its third cell vector were then relaxed in r²SCAN+rVV10, with PET-MAD proposing the steps. Every other method is a single point on that structure. A barrier is the distance from the Fermi level to the film's band edge, extrapolated to its outermost cations along the straight line of the electrostatic potential at its middle's atoms, whose slope is the field. In a polar (001) fluorite that line is fitted with a tail from each face, which falls to 31% a plane, so its field is the one that the middle would have without the faces' distortions. r²SCAN+rVV10's edges are those of a crystal that repeats the film's middle, on a Γ-centred mesh and without spin–orbit coupling. Each other method's edges are those, moved by its difference from r²SCAN+rVV10 in the bulk. r²SCAN+rVV10, PBEsol, LDA and RPBE, whose gaps are too small, are each self-consistent in the whole stack, as is TASK, whose gap is wider. The values with HSE06's edges keep r²SCAN+rVV10's potential and Fermi level in the stack. The polarisation is the Berry phase of the crystal that repeats the middle, and the displacement field adds the electrons' response to the film's field, by PBEsol's optical permittivity. A layer's offset is null where it lacks a fifth or more of the bulk's anions. A contact is a pair within 1.2 times the sum of its covalent radii, and isn't a bond where anions lie between two metals.", "known_errors": "These ideal interfaces miss our marks against measured ones, which are rough, oxidised and full of defects. Our 52 barriers with HSE06's edges are a mean of 0.6 eV (28%) off, counting three that we couldn't calculate as wholly wrong, and their changes between electrodes 0.47 eV (94%), with 71% of signs right. In GaN the Fermi level always came out too near the valence band, by up to 1.2 eV. In our own tests, HSE06 in the whole stack differed from its edges alone by a mean of 0.15 eV, and by up to 0.7 (25%). An electrode twice as thick moved two stacks' barriers by up to 0.07 eV (3%), and Quantum ESPRESSO matched VASP's PBEsol barriers to a mean of 0.01 eV (under 1%). The barriers' changes on switching also miss our mark. Eight are a mean of 0.7 eV (130%) from measured ones, which is worse than guessing no change. SrRuO₃'s screening length on BaTiO₃ is 2.1 and 3.4 times two measured ones. An electrode twice as thick moved two stacks' changes by 0.05 eV (14 and 10%). The four built-in voltages that we checked against measurements were a mean of 1.3 V (about 190%) off, and two had the wrong sign. These energies have no measured values to be checked against. Faces of nearly the same energy can have very different barriers, and the search can miss a lower one. Between HfO₂, Hf₀.₅Zr₀.₅O₂ and ZrO₂ on one electrode, beyond the usual shift between those films, 30% of the barriers differed by over 0.25 eV (14% of their mean), and the worst by 2.5 eV, which can reverse the change on switching. So such a difference may come from the face that was found, and not from the film or electrode.", "numerical_checks": {"polarised_upwards": "The relaxation took 4 DFT points, and left a largest force of 0.027 eV/Å. A single point with spin ended with no moment over 0.05 µB. A finer k-mesh moves PBEsol's barriers by up to 0.024 eV (0.6% of its gap), and the voltage across the film from 0.112 to 0.079 V (by 29%).", "polarised_downwards": "The relaxation took 8 DFT points, and left a largest force of 0.025 eV/Å. A single point with spin ended with no moment over 0.05 µB. A finer k-mesh moves PBEsol's barriers by up to 0.037 eV (0.9% of its gap), and the voltage across the film from 0.043 to 0.083 V (by 92%)."}, "doubts": ["Some of these results are doubtful; see the notes after them."], "the_film's_bulk": {"lattice": "stress-free", "atoms_in_its_cell": 4, "that_cell's_r²SCAN+rVV10_edges_A": [3.101, 3.101, 4.968], "angles_deg": [90.0, 90.0, 120.0], "gaps_eV": {"r²SCAN+rVV10": 4.93, "PBEsol": 4.22, "LDA": 4.32, "RPBE": 4.34, "TASK": 6.01, "HSE06": 5.67}, "the_polar_phase's_r²SCAN+rVV10_polarisation_across_the_film_uC_per_cm2": 135.2, "its_PBEsol_optical_permittivity": 4.7}, "the_electrodes": {"crystal": "hcp Ru", "face": "Ru(0001)", "r²SCAN+rVV10_bulk_a_b_c_A": [2.699, 2.699, 4.255], "principal_strains_to_fit_the_film_percent": [-0.5, -0.5], "atomic_planes": 6, "atoms_in_its_first_plane": {"Ru": 4}}, "on_switching": {"about": "Each polarity has its own lowest interfaces, so these include any change in their bonding or registry, which a real electrode may not follow. The effective screening length is ε₀ times the barrier's change over the displacement field's, and is negative where that bonding outweighs the imperfect screening.", "the_bottom_electrode": {"electron_barrier_with_the_polarisation_pointing_away_less_towards_it_eV": {"r²SCAN+rVV10": -0.08, "PBEsol": -0.11, "LDA": -0.09, "RPBE": -0.11, "TASK": -0.05, "the_methods_agree_in_sign": "yes", "PBEsol_on_a_finer_k-mesh": -0.05}, "r²SCAN+rVV10_effective_screening_length_A": -0.003}, "the_top_electrode": {"electron_barrier_with_the_polarisation_pointing_away_less_towards_it_eV": {"r²SCAN+rVV10": 0.1, "PBEsol": 0.05, "LDA": 0.05, "RPBE": 0.06, "TASK": 0.08, "the_methods_agree_in_sign": "too close to tell", "PBEsol_on_a_finer_k-mesh": 0.06}, "r²SCAN+rVV10_effective_screening_length_A": 0.003}, "built-in_voltage_as_the_top's_electron_barrier_less_the_bottom's_interpolated_to_no_displacement_field_V": {"r²SCAN+rVV10": 0.1, "PBEsol": 0.08, "LDA": 0.09, "RPBE": 0.08, "TASK": 0.15, "the_methods_agree_in_sign": "yes"}, "mean_of_the_two_electron_barriers_upwards_less_downwards_eV": {"r²SCAN+rVV10": -0.09, "PBEsol": -0.08, "LDA": -0.07, "RPBE": -0.09, "TASK": -0.07, "the_methods_agree_in_sign": "yes"}, "energy_polarised_upwards_less_downwards_J_per_m2": {"r²SCAN+rVV10": -3.39, "PBEsol": -2.98, "LDA": -3.03, "RPBE": -2.92, "the_methods_agree_in_sign": "yes", "PBEsol_on_a_finer_k-mesh": -2.95}, "r²SCAN+rVV10_voltage_on_the_top_electrode_that_would_make_both_equally_stable_to_first_order_V": 1.26}, "what_the_change_does": {"about": "These are against the same capacitor with no change. The changed face was searched afresh, so they include any change in its reconstruction or registry, which can outweigh a small change's own effect. The N comes from N₂ at 0 K, with no zero-point energy or correction of the molecule's binding.", "without_the_change": "It stays polar, with 100% of the bulk's polarisation across its middle.", "polarised_upwards": {"outcome": "It stays polar, with 100% of the bulk's polarisation across its middle.", "shift_of_the_top's_electron_barrier_eV": {"r²SCAN+rVV10": 0.03, "PBEsol": 0.01, "LDA": 0.03, "RPBE": 0.0, "TASK": 0.12, "the_methods_agree_in_sign": "too close to tell"}, "energy_of_the_change_eV_for_each_atom_added": {"r²SCAN+rVV10": -0.97, "PBEsol": -0.94, "LDA": -1.33, "RPBE": -0.24, "the_methods_agree_in_sign": "yes", "PBEsol_on_a_finer_k-mesh": -0.93}}, "polarised_downwards": {"outcome": "It stays polar, with 100% of the bulk's polarisation across its middle.", "shift_of_the_top's_electron_barrier_eV": {"r²SCAN+rVV10": 0.28, "PBEsol": 0.24, "LDA": 0.25, "RPBE": 0.24, "TASK": 0.32, "the_methods_agree_in_sign": "yes"}, "energy_of_the_change_eV_for_each_atom_added": {"r²SCAN+rVV10": 0.79, "PBEsol": 0.61, "LDA": 0.25, "RPBE": 1.28, "the_methods_agree_in_sign": "yes", "PBEsol_on_a_finer_k-mesh": 0.6}}}, "polarised_upwards": {"outcome": "It stays polar, with 100% of the bulk's polarisation across its middle.", "between_the_outermost_cation_planes_A": 17.39, "barriers_at_the_bottom_and_top_eV": {"HSE06's edges on r²SCAN+rVV10's line-up": {"for_electrons": [3.23, 3.31], "for_holes": [2.44, 2.36]}, "r²SCAN+rVV10": {"for_electrons": [3.13, 3.22], "for_holes": [1.8, 1.71]}, "PBEsol": {"for_electrons": [2.6, 2.71], "for_holes": [1.62, 1.51]}, "LDA": {"for_electrons": [2.71, 2.82], "for_holes": [1.61, 1.5]}, "RPBE": {"for_electrons": [2.69, 2.79], "for_holes": [1.65, 1.55]}, "TASK": {"for_electrons": [3.99, 4.13], "for_holes": [2.02, 1.88]}, "PBEsol_on_a_finer_k-mesh": {"for_electrons": [2.63, 2.7], "for_holes": [1.6, 1.52]}}, "upward_field_in_the_film_MV_per_cm": {"r²SCAN+rVV10": 0.5, "PBEsol": 0.6, "LDA": 0.6, "RPBE": 0.6, "TASK": 0.8}, "r²SCAN+rVV10_in_the_middle": {"upward_polarisation_of_its_structure_at_no_field_uC_per_cm2": 135.3, "upward_displacement_field_uC_per_cm2": 135.5, "strain_across_the_film_percent": 0.0}, "r²SCAN+rVV10_cation_planes_from_the_bottom": {"height_A": [0.0, 2.48, 4.97, 7.45, 9.93, 12.42, 14.9, 17.39], "cations'_offset_above_their_layer's_anions_A": [0.56, 0.59, 0.59, 0.59, 0.59, 0.59, 0.59, 0.59], "that_offset_in_the_bulk_A": [0.59, 0.59, 0.59, 0.59, 0.59, 0.59, 0.59, 0.59], "states_at_the_Fermi_level_per_eV_and_cation": [0.0074, 0.00077, 7.9e-05, 8.8e-06, 9.5e-06, 9e-05, 0.00095, 0.0033], "cations'_mean_Bader_charge_e": [2.39, 2.4, 2.4, 2.4, 2.4, 2.4, 2.4, 2.4]}, "r²SCAN+rVV10_interfaces": {"bottom": {"outermost_cations_to_the_electrode's_first_plane_A": 2.64, "that_plane's_buckling_A": 0.05, "outermost_non-metals'_heights_beyond_those_cations_A": {"N": [0.56, 0.57, 0.57]}, "contacts_from_the_film_to_the_electrode": [{"pair": "N–Ru", "per_nm2": 12.0, "shortest_and_mean_A": [2.19, 2.2]}, {"pair": "Al–Ru", "per_nm2": 16.0, "shortest_and_mean_A": [2.82, 2.92]}], "Bader_charge_of_the_electrode's_nearer_half_e_per_nm2": 2.92, "outermost_non-metals'_mean_Bader_charges_e": {"N": -2.08}, "search": "PET-MAD relaxed 192 structures, and DFT tried 2. In J/m² over the chosen one they had 0.00, 0.01 in r²SCAN+rVV10, roughly, and 0.00, 0.09 on PET-MAD."}, "top": {"outermost_cations_to_the_electrode's_first_plane_A": 3.02, "that_plane's_buckling_A": 0.02, "outermost_non-metals'_heights_beyond_those_cations_A": {"N": [-0.66, -0.65, -0.45, 1.78, 1.78, 1.78]}, "contacts_from_the_film_to_the_electrode": [{"pair": "N–Ru", "per_nm2": 36.0, "shortest_and_mean_A": [1.98, 1.99]}, {"pair": "Al–Ru", "per_nm2": 12.0, "shortest_and_mean_A": [3.18, 3.18]}], "Bader_charge_of_the_electrode's_nearer_half_e_per_nm2": 6.96, "outermost_non-metals'_mean_Bader_charges_e": {"N": -1.77}, "search": "Of 192 structures relaxed on PET-MAD, no other was distinct and low enough to try in DFT."}}, "r²SCAN+rVV10_structure": {"formula": "N27Al24Ru24", "cell_A": [[0.0, 5.371, 0.0], [-4.651, 2.685, 0.0], [0.792, 2.259, 33.705]], "atoms_x_y_z_A": "Ru -3.88 3.10 -6.85; Ru -1.56 1.76 -6.83; Ru -1.56 4.43 -6.82; Ru -3.90 5.79 -6.82; Ru -0.80 3.08 -4.70; Ru -3.12 4.47 -4.70; Ru -0.76 5.78 -4.69; Ru -3.11 7.13 -4.68; Ru -1.56 4.43 -2.67; Ru -3.77 3.17 -2.64; Ru -4.00 5.86 -2.63; Ru -1.57 1.62 -2.62; N -3.11 3.57 -0.57; N -4.64 6.26 -0.57; N -1.56 0.92 -0.56; Al -0.01 5.37 0.00; Al -1.55 2.69 0.00; Al -3.10 5.37 0.00; N -0.01 5.37 1.90; N -1.55 2.70 1.90; N -3.10 5.37 1.90; Al -1.55 0.90 2.48; Al -3.11 3.59 2.49; Al 0.00 3.59 2.49; N -1.56 0.90 4.38; N -3.11 3.59 4.38; N 0.00 3.59 4.38; Al -0.01 0.01 4.97; Al -1.56 2.69 4.97; Al -3.11 5.38 4.97; N -0.01 0.01 6.86; N -1.56 2.69 6.86; N -3.11 5.38 6.86; Al -1.55 0.90 7.45; Al -3.11 3.59 7.45; Al -0.01 3.59 7.45; N -1.55 0.90 9.35; N -3.10 3.59 9.35; N -0.01 3.59 9.35; Al -3.10 5.38 9.93; Al 0.00 0.01 9.94; Al -1.55 2.69 9.94; N -3.10 5.38 11.82; N 0.00 0.01 11.84; N -1.55 2.69 11.84; Al -1.56 6.27 12.42; Al -3.10 3.60 12.42; Al -4.64 6.27 12.42; N -1.57 6.26 14.31; N -3.10 3.61 14.31; N -4.64 6.26 14.31; Al 0.00 0.01 14.87; Al -1.55 2.69 14.87; Al -3.10 5.38 14.96; N 0.00 0.01 16.73; N -1.55 2.69 16.74; N -3.10 5.38 16.94; Al -1.49 0.94 17.39; Al -3.10 3.51 17.39; Al -0.07 3.62 17.39; N -0.72 3.99 19.17; N -3.11 2.75 19.17; N -0.83 1.30 19.17; Ru -0.01 5.37 20.41; Ru -4.64 5.33 20.42; Ru -2.36 6.71 20.42; Ru -2.31 4.05 20.42; Ru -3.09 5.37 22.57; Ru -0.79 1.34 22.60; Ru -0.78 4.01 22.60; Ru -3.09 2.69 22.60; Ru 0.00 5.36 24.68; Ru -2.33 4.02 24.75; Ru -4.65 5.36 24.76; Ru -2.34 6.70 24.76"}}, "polarised_downwards": {"outcome": "It stays polar, with 100% of the bulk's polarisation across its middle.", "between_the_outermost_cation_planes_A": 17.42, "barriers_at_the_bottom_and_top_eV": {"HSE06's edges on r²SCAN+rVV10's line-up": {"for_electrons": [3.31, 3.42], "for_holes": [2.36, 2.25]}, "r²SCAN+rVV10": {"for_electrons": [3.21, 3.32], "for_holes": [1.71, 1.6]}, "PBEsol": {"for_electrons": [2.72, 2.76], "for_holes": [1.5, 1.46]}, "LDA": {"for_electrons": [2.8, 2.87], "for_holes": [1.51, 1.45]}, "RPBE": {"for_electrons": [2.8, 2.85], "for_holes": [1.54, 1.48]}, "TASK": {"for_electrons": [4.04, 4.21], "for_holes": [1.97, 1.8]}, "PBEsol_on_a_finer_k-mesh": {"for_electrons": [2.68, 2.76], "for_holes": [1.54, 1.46]}}, "upward_field_in_the_film_MV_per_cm": {"r²SCAN+rVV10": 0.6, "PBEsol": 0.2, "LDA": 0.4, "RPBE": 0.3, "TASK": 1.0}, "r²SCAN+rVV10_in_the_middle": {"upward_polarisation_of_its_structure_at_no_field_uC_per_cm2": -134.7, "upward_displacement_field_uC_per_cm2": -134.4, "strain_across_the_film_percent": -0.1}, "r²SCAN+rVV10_cation_planes_from_the_bottom": {"height_A": [0.0, 2.53, 5.01, 7.49, 9.98, 12.46, 14.94, 17.42], "cations'_offset_above_their_layer's_anions_A": [-0.63, -0.59, -0.59, -0.58, -0.58, -0.58, -0.57, -0.51], "that_offset_in_the_bulk_A": [-0.59, -0.59, -0.59, -0.59, -0.59, -0.59, -0.59, -0.59], "states_at_the_Fermi_level_per_eV_and_cation": [0.015, 0.0048, 0.00047, 6.7e-05, 2.5e-05, 0.00013, 0.0014, 0.0066], "cations'_mean_Bader_charge_e": [2.28, 2.4, 2.4, 2.4, 2.4, 2.4, 2.4, 2.4]}, "r²SCAN+rVV10_interfaces": {"bottom": {"outermost_cations_to_the_electrode's_first_plane_A": 2.49, "that_plane's_buckling_A": 0.05, "outermost_non-metals'_heights_beyond_those_cations_A": {"N": [-0.64, -0.63, -0.62]}, "contacts_from_the_film_to_the_electrode": [{"pair": "Al–Ru", "per_nm2": 24.0, "shortest_and_mean_A": [2.62, 2.85]}], "Bader_charge_of_the_electrode's_nearer_half_e_per_nm2": -5.49, "outermost_non-metals'_mean_Bader_charges_e": {"N": -2.38}, "search": "Of 192 structures relaxed on PET-MAD, no other was distinct and low enough to try in DFT."}, "top": {"outermost_cations_to_the_electrode's_first_plane_A": 3.31, "that_plane's_buckling_A": 0.22, "outermost_non-metals'_heights_beyond_those_cations_A": {"N": [0.27, 0.6, 0.65, 1.94, 2.02, 2.2]}, "contacts_from_the_film_to_the_electrode": [{"pair": "N–Ru", "per_nm2": 36.0, "shortest_and_mean_A": [1.93, 2.0]}], "bonds_between_non-metals": [{"pair": "N–N", "per_nm2": 8.0, "shortest_and_mean_A": [1.42, 1.42]}], "Bader_charge_of_the_electrode's_nearer_half_e_per_nm2": 7.01, "outermost_non-metals'_mean_Bader_charges_e": {"N": -1.22}, "search": "PET-MAD relaxed 192 structures, and DFT tried 2. In J/m² over the chosen one they had 0.00, 0.01 in r²SCAN+rVV10, roughly, and 0.00, 0.12 on PET-MAD."}}, "r²SCAN+rVV10_structure": {"formula": "N27Al24Ru24", "cell_A": [[0.0, 5.371, 0.0], [-4.651, 2.685, 0.0], [-2.092, 0.168, 33.912]], "atoms_x_y_z_A": "Ru -3.04 6.50 -6.72; Ru -0.71 5.17 -6.70; Ru -0.72 2.48 -6.70; Ru -3.05 3.83 -6.70; Ru -4.59 3.84 -4.59; Ru -4.59 6.51 -4.58; Ru -2.29 2.48 -4.58; Ru -2.25 5.16 -4.57; Ru -3.05 6.51 -2.52; Ru -0.71 2.49 -2.49; Ru -0.70 5.17 -2.48; Ru -3.04 3.81 -2.46; Al -1.58 4.48 -0.01; Al -4.64 4.49 0.00; Al -3.11 1.82 0.01; N -0.02 0.02 0.62; N -1.55 2.70 0.63; N -3.11 5.39 0.64; Al -0.02 0.02 2.52; Al -3.11 5.39 2.53; Al -1.56 2.70 2.53; N -3.11 1.81 3.11; N -1.56 4.49 3.12; N -0.01 1.81 3.12; Al -3.11 1.81 5.01; Al -1.56 4.49 5.01; Al -0.01 1.81 5.01; N -0.01 0.02 5.60; N -3.11 5.39 5.60; N -1.56 2.70 5.60; Al -0.01 0.02 7.49; Al -1.56 2.70 7.49; Al -3.11 5.39 7.50; N -1.56 4.49 8.07; N -3.11 1.81 8.08; N -0.01 1.81 8.08; Al -1.56 4.49 9.97; Al -3.11 1.81 9.98; Al -0.01 1.80 9.98; N -3.11 5.38 10.55; N -0.02 0.01 10.57; N -1.56 2.71 10.57; Al -3.10 5.37 12.43; Al -0.02 5.37 12.47; Al -1.56 2.71 12.47; N -4.65 4.49 13.01; N -3.11 7.16 13.02; N -1.58 4.49 13.09; Al -4.63 4.50 14.89; Al -3.11 7.13 14.90; Al -1.59 4.50 15.04; N -4.62 2.72 15.45; N -1.56 2.63 15.45; N -3.17 5.41 15.65; Al -1.51 2.71 17.29; Al -0.02 5.33 17.30; Al -3.05 5.34 17.68; N -1.47 4.43 17.69; N -3.07 1.96 18.02; N -0.14 1.67 18.07; N -2.95 2.40 19.36; N -0.40 1.40 19.45; N -2.90 5.29 19.63; Ru -2.03 3.88 20.65; Ru -2.03 1.27 20.70; Ru -4.38 2.62 20.70; Ru -4.40 5.33 20.86; Ru -2.82 2.66 22.87; Ru -0.52 4.02 22.90; Ru -2.80 5.32 22.94; Ru -0.48 1.30 22.96; Ru -2.05 1.31 25.00; Ru -4.37 5.35 25.08; Ru -4.37 2.65 25.08; Ru -2.04 3.99 25.09"}}, "notes_on_the_results": {"doubts": ["In the capacitor that it's compared with, a finer k-mesh moves PBEsol's barriers by up to 0.036 eV (0.9% of its gap), and the voltage across the film from 0.184 to 0.132 V (by 28%)."]}, "run_times": ["r²SCAN+rVV10 relaxation of the film's bulk crystal in VASP (4 atoms): 126 s on 32 vCPUs (AMD EPYC).", "r²SCAN+rVV10, PBEsol, LDA, RPBE, TASK band edges of the film's bulk crystal in VASP (4 atoms): 22 s on 32 vCPUs (AMD EPYC).", "HSE06 band edges of the film's bulk crystal in VASP (4 atoms): 49 s on 32 vCPUs (AMD EPYC).", "r²SCAN+rVV10 Berry phases and PBEsol optical permittivity of the film's bulk crystal in VASP (4 atoms): 206 s on 32 vCPUs (Intel Xeon).", "r²SCAN+rVV10 relaxation of an electrode's bulk crystal in VASP (2 atoms): 217 s on 16 vCPUs (AMD EPYC).", "r²SCAN+rVV10 relaxation and single points of a molecule in VASP (2 atoms): 178 s on 16 vCPUs (AMD EPYC).", "search for an interface's structure with the learned potential PET-MAD, 4 runs (48 to 51 atoms): 222 to 450 s each on 32 vCPUs (AMD EPYC, Intel Xeon).", "first relaxation of a capacitor with the learned potential PET-MAD, 7 runs (60 to 75 atoms): 11 to 20 s each on 8 vCPUs (AMD EPYC, Intel Xeon).", "r²SCAN+rVV10 relaxation of a capacitor in VASP, with steps from PET-MAD, 7 runs (60 to 75 atoms): 629 to 2,046 s each on 32 vCPUs (AMD EPYC, Intel Xeon).", "r²SCAN+rVV10 single point of a capacitor in VASP, with Bader charges by critic2, 3 runs (72 to 75 atoms): 335 to 375 s each on 32 vCPUs (AMD EPYC).", "PBEsol, LDA, RPBE single points of a capacitor in VASP, 3 runs (72 to 75 atoms): 371 to 498 s each on 32 vCPUs (AMD EPYC).", "PBEsol single point of a capacitor in VASP, 3 runs (72 to 75 atoms): 343 to 584 s each on 32 vCPUs (AMD EPYC).", "r²SCAN+rVV10 single point of a capacitor with spin in VASP, 3 runs (72 to 75 atoms): 629 to 840 s each on 32 vCPUs (AMD EPYC, Intel Xeon).", "TASK single point of a capacitor in VASP, 3 runs (72 to 75 atoms): 246 to 389 s each on 32 vCPUs (AMD EPYC).", "r²SCAN+rVV10 band edges and Berry phase of a crystal that repeats the film's middle in VASP, 3 runs (4 atoms): 40 to 59 s each on 32 vCPUs (AMD EPYC, Intel Xeon)."]}